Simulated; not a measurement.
{"material": "amorphous SiO₂/largely crystalline HfO₂ with an oxide layer of 75% Li and 25% Sc", "family": "dipole layers between amorphous silica and largely crystalline hafnia", "design": {"dopant": "Li", "codopant": "Sc", "share": 25}, "added_cations_1e14_per_cm2": {"Li": 5.44, "Sc": 1.81}, "method": "Learned potentials made this structure. NEP89 quenched the two films, and PET-MAD relaxed them, and then, with every mass set to 25 u, melted the middle of the stack at 5000 K, held it at 3200 K for 4.5 ps, cooled it to 1400 K in 9 ps and then to 100 K, and relaxed it. r²SCAN at 500 eV (PAW, Γ point, dipole correction) then relaxed it for up to 12 steps, towards 0.12 eV/Å. Atoms tagged 0 stayed where the potentials put them, and those tagged 2 moved as one body. The undoped stacks' and crystalline oxides' values were calculated beforehand in the DFT code, with the same PAW files. A threshold shift is the vacuum step of a blank, which is the same stack with a layer of HfO₂, less this stack's.", "check_against_measurements": "This method missed its check: for six elements, differences between mean shifts were 0.32 V off, where 0.25 was allowed and predicting no change gives 0.44. That supports a large change's direction, and not its size. The other quantities are unchecked. No measured shift was compared for Li. Measured with Sc alone, in other stacks: −0.05 V for a whole film of its oxide, with fixed charge taken out (Adachi et al., ECS Transactions 11(4), 157, 2007).", "limits": "There is no silicon channel, gate metal or fixed charge, and the layer was put at the interface by hand. The potentials have no explicit long-range electrostatics. PET-MAD's energies favour large dipoles more than r²SCAN's do, so it probably exaggerates differences between layers. The slab's free faces can set its gap. The melt's height is fixed by an assumed volume for each oxide, which the added thickness mostly repeats.", "note": "This is one small glass. Its step scatters from glass to glass by 0.6 to 1.2 V, depending on the layer, so only the mean of many is a prediction. A state's shares are as the DFT code divides it among the atoms, and another division would give other shares.", "zero_of_the_shifts": "The blank only adds HfO₂ to HfO₂, which should shift nothing, yet its vacuum step lies 0.26 ± 0.05 V from that of the stack with no layer, for an unknown cause. So the zero of these shifts is unsure by about that much, and those from the blank were mostly more negative than the measured ones.", "threshold_shift_of_all_cells_V": {"mean": -0.676, "standard_error": 0.066, "cells": 127, "mean_from_the_stack_with_no_layer": -0.414}, "r2SCAN": {"vacuum_step_hafnia_less_silica_eV": -0.679, "slab_gap_eV": 4.237, "highest_filled_state_shares": {"O": 0.95, "Si": 0.0, "Hf": 0.05, "Li": 0.0, "Sc": 0.0}, "lowest_empty_state_shares": {"O": 0.4, "Si": 0.0, "Hf": 0.59, "Li": 0.0, "Sc": 0.0}, "threshold_shift_V": -0.289, "largest_force_left_eV_per_angstrom": 0.057, "dopants": {"Li": {"effective_coordination_number": 2.63, "oxygen_bond_angstrom": 1.885, "share_of_its_oxygens_on_Si": 0.92, "share_of_its_oxygens_on_Hf": 0.46}, "Sc": {"effective_coordination_number": 5.87, "oxygen_bond_angstrom": 2.109, "share_of_its_oxygens_on_Si": 0.54, "share_of_its_oxygens_on_Hf": 0.54}}, "Si_O_Si_bridges": 40, "oxygens_on_one_Si": 16, "O_O_bonds": 0}, "structure_from_the_learned_potentials": {"cell_angstrom": [10.5, 10.5, 28.0], "elements": "O O O Si O O Si O O Si Si Si O O Si Si O Si O Si O Si Si Si O O Si O Si O O O Si Si O O Si O O Si O O Si O O O O O O O O O O Si O Si Si O O Si O O O O O O O O Si O O O O Hf Hf O O O O O O O O Hf Hf O O Hf O O O Hf O O O O Hf Hf O O O O Hf O Hf O O O Hf O Hf Hf O O O O O Hf Hf Hf O O O Hf Hf O O Hf O Hf O O O Hf O Hf O O O O Hf O Hf O O O Li Li O Li Li Sc Li Sc O O O Li", "tags": "01101111001111000100001000001101110101111011110100001100111001111000101021211221222121121211111111222211122221221211122112212211122222112112221111111111111111", "positions_angstrom": [[9.99, 1.163, 5.515], [6.709, 0.697, 11.24], [3.814, 6.704, 13.706], [6.334, 0.602, 7.305], [2.501, 8.32, 10.278], [0.124, 3.173, 14.706], [0.088, 4.755, 14.332], [1.254, 0.247, 11.236], [8.33, 4.993, 8.008], [7.31, 4.896, 9.272], [1.18, 2.8, 8.952], [4.078, 8.684, 10.078], [9.179, 0.741, 10.352], [8.889, 4.953, 10.682], [10.016, 8.405, 7.896], [2.273, 7.023, 7.125], [2.165, 5.665, 6.227], [9.662, 8.246, 13.265], [5.89, 4.426, 8.592], [10.462, 2.546, 6.304], [2.137, 4.033, 8.297], [7.879, 7.685, 6.082], [6.81, 8.327, 14.707], [8.198, 4.75, 6.391], [9.816, 9.944, 7.395], [5.176, 10.099, 6.753], [4.969, 8.501, 6.975], [7.59, 0.715, 6.287], [6.724, 1.471, 12.702], [6.914, 6.242, 9.974], [8.616, 7.689, 7.52], [6.55, 9.384, 15.904], [10.078, 5.718, 11.504], [10.184, 0.356, 11.654], [2.608, 6.528, 8.65], [9.287, 5.524, 14.927], [9.007, 10.452, 6.07], [5.745, 4.455, 16.129], [0.971, 6.1, 10.773], [7.594, 1.058, 9.914], [2.731, 1.733, 14.347], [3.49, 7.952, 6.531], [5.064, 7.222, 12.794], [9.617, 9.487, 12.229], [7.718, 2.687, 9.695], [9.861, 1.571, 12.692], [8.546, 9.016, 5.318], [0.513, 3.626, 17.242], [6.987, 0.029, 8.67], [0.841, 7.789, 7.175], [8.214, 6.169, 5.548], [1.482, 3.083, 5.944], [4.814, 7.879, 11.262], [3.78, 2.267, 13.259], [6.249, 7.796, 6.237], [5.566, 3.624, 7.193], [1.494, 7.207, 9.732], [8.336, 8.301, 14.211], [2.276, 1.614, 9.263], [2.477, 4.132, 6.712], [10.492, 2.224, 7.887], [10.434, 4.652, 12.681], [4.175, 3.814, 13.583], [3.887, 10.302, 10.268], [6.157, 6.061, 12.778], [5.664, 2.043, 7.505], [4.088, 3.887, 6.564], [4.992, 8.235, 8.564], [2.663, 0.878, 10.654], [6.736, 4.058, 6.144], [0.046, 8.014, 9.394], [9.41, 3.754, 5.961], [3.596, 0.367, 20.668], [8.517, 0.415, 18.46], [2.184, 5.623, 21.153], [7.539, 0.71, 13.883], [2.311, 9.191, 19.052], [8.804, 2.125, 22.632], [8.806, 9.121, 22.634], [2.421, 0.566, 16.991], [1.068, 0.374, 20.867], [6.32, 3.875, 20.868], [0.747, 9.124, 22.679], [7.679, 5.39, 16.042], [10.1, 0.373, 22.26], [10.077, 1.68, 18.738], [8.212, 7.007, 17.429], [2.185, 9.123, 21.153], [7.879, 3.3, 15.454], [8.805, 5.625, 22.635], [0.013, 0.887, 15.836], [9.607, 3.669, 18.696], [2.356, 1.8, 19.118], [7.454, 9.209, 18.985], [2.398, 5.808, 18.983], [5.214, 1.436, 13.378], [3.56, 7.42, 18.488], [1.636, 2.187, 15.934], [8.848, 7.368, 20.675], [3.554, 9.121, 22.626], [8.848, 0.369, 20.676], [0.746, 2.124, 22.68], [9.056, 1.75, 14.814], [2.866, 3.884, 16.277], [1.517, 5.429, 17.193], [6.32, 0.376, 20.867], [3.595, 3.871, 20.67], [1.067, 3.873, 20.865], [4.848, 7.373, 22.254], [5.39, 6.721, 18.366], [7.436, 9.125, 21.16], [2.183, 2.125, 21.152], [7.503, 2.147, 19.024], [5.994, 2.124, 22.681], [7.938, 4.366, 17.812], [10.292, 5.532, 18.854], [10.001, 9.499, 18.259], [4.847, 0.373, 22.253], [10.1, 3.873, 22.259], [4.035, 5.128, 15.232], [5.119, 1.664, 17.449], [1.07, 7.373, 20.866], [6.321, 7.375, 20.869], [6.731, 2.745, 17.143], [4.848, 3.873, 22.254], [5.995, 5.623, 22.682], [3.266, 6.533, 16.615], [6.419, 8.174, 17.579], [4.697, 9.209, 18.044], [7.435, 2.125, 21.159], [3.553, 2.122, 22.623], [3.555, 5.625, 22.624], [0.748, 5.622, 22.679], [10.1, 7.373, 22.259], [0.408, 3.164, 10.29], [9.772, 7.447, 18.537], [3.597, 7.369, 20.668], [3.26, 1.93, 11.742], [1.401, 5.492, 14.9], [8.845, 3.872, 20.676], [7.435, 5.624, 21.161], [5.994, 9.126, 22.681], [3.856, 0.552, 18.44], [7.915, 1.126, 16.67], [9.367, 6.99, 12.208], [6.437, 6.96, 15.567], [7.545, 6.341, 11.67], [0.45, 8.774, 15.88], [7.339, 2.946, 12.467], [6.804, 7.778, 9.136], [5.958, 4.264, 12.796], [9.192, 3.001, 11.26], [2.002, 7.155, 14.142], [1.045, 0.312, 18.532], [0.484, 8.199, 14.111], [5.738, 8.556, 13.528], [0.626, 7.281, 17.121], [5.931, 0.397, 15.008]]}, "structure_after_r2SCAN": {"cell_angstrom": [10.5, 10.5, 28.0], "elements": "O O O Si O O Si O O Si Si Si O O Si Si O Si O Si O Si Si Si O O Si O Si O O O Si Si O O Si O O Si O O Si O O O O O O O O O O Si O Si Si O O Si O O O O O O O O Si O O O O Hf Hf O O O O O O O O Hf Hf O O Hf O O O Hf O O O O Hf Hf O O O O Hf O Hf O O O Hf O Hf Hf O O O O O Hf Hf Hf O O O Hf Hf O O Hf O Hf O O O Hf O Hf O O O O Hf O Hf O O O Li Li O Li Li Sc Li Sc O O O Li", "tags": "01101111001111000100001000001101110101111011110100001100111001111000101021211221222121121211111111222211122221221211122112212211122222112112221111111111111111", "positions_angstrom": [[9.99, 1.163, 5.515], [6.765, 0.499, 11.192], [3.867, 6.566, 13.542], [6.334, 0.602, 7.305], [2.525, 8.136, 10.443], [0.19, 2.971, 14.493], [0.134, 4.548, 14.127], [1.294, 0.147, 11.078], [8.33, 4.993, 8.008], [7.31, 4.896, 9.272], [1.2, 2.776, 8.921], [4.064, 8.567, 10.044], [9.221, 0.628, 10.24], [8.734, 4.786, 10.556], [10.016, 8.405, 7.896], [2.273, 7.023, 7.125], [2.165, 5.665, 6.227], [9.724, 8.078, 13.072], [5.89, 4.426, 8.592], [10.462, 2.546, 6.304], [2.137, 4.033, 8.297], [7.879, 7.685, 6.082], [6.92, 8.185, 14.553], [8.198, 4.75, 6.391], [9.816, 9.944, 7.395], [5.176, 10.099, 6.753], [4.969, 8.501, 6.975], [7.59, 0.715, 6.287], [6.759, 1.271, 12.643], [6.941, 6.305, 9.873], [8.616, 7.689, 7.52], [6.67, 9.209, 15.77], [9.978, 5.546, 11.33], [10.232, 0.198, 11.504], [2.608, 6.528, 8.65], [9.376, 5.339, 14.77], [9.007, 10.452, 6.07], [5.841, 4.244, 15.9], [0.848, 5.945, 10.58], [7.622, 0.96, 9.889], [2.748, 1.577, 14.097], [3.49, 7.952, 6.531], [5.126, 7.088, 12.672], [9.685, 9.298, 12.015], [7.718, 2.557, 9.67], [9.894, 1.37, 12.572], [8.546, 9.016, 5.318], [0.621, 3.404, 16.984], [6.987, 0.029, 8.67], [0.841, 7.789, 7.175], [8.214, 6.169, 5.548], [1.482, 3.083, 5.944], [4.915, 7.802, 11.166], [3.841, 2.116, 13.068], [6.249, 7.796, 6.237], [5.566, 3.624, 7.193], [1.475, 7.16, 9.736], [8.447, 8.185, 14.066], [2.285, 1.563, 9.127], [2.477, 4.132, 6.712], [10.492, 2.224, 7.887], [10.328, 4.466, 12.492], [4.257, 3.656, 13.364], [3.845, 10.179, 10.095], [6.19, 5.897, 12.649], [5.664, 2.043, 7.505], [4.088, 3.887, 6.564], [4.992, 8.235, 8.564], [2.683, 0.791, 10.492], [6.736, 4.058, 6.144], [0.081, 8.057, 9.394], [9.41, 3.754, 5.961], [3.708, 0.123, 20.384], [8.629, 0.185, 18.203], [2.296, 5.38, 20.869], [7.57, 0.497, 13.801], [2.406, 8.958, 18.765], [8.917, 1.882, 22.349], [8.919, 8.877, 22.35], [2.545, 0.322, 16.707], [1.181, 0.131, 20.584], [6.432, 3.632, 20.584], [0.859, 8.881, 22.396], [7.76, 5.182, 15.856], [10.212, 0.13, 21.976], [10.182, 1.454, 18.498], [8.31, 6.76, 17.243], [2.297, 8.88, 20.87], [7.987, 3.113, 15.263], [8.918, 5.382, 22.351], [0.123, 0.667, 15.652], [9.732, 3.446, 18.44], [2.473, 1.567, 18.821], [7.572, 8.982, 18.738], [2.516, 5.568, 18.714], [5.239, 1.252, 13.27], [3.663, 7.19, 18.22], [1.729, 1.992, 15.722], [8.96, 7.125, 20.392], [3.667, 8.878, 22.342], [8.96, 0.126, 20.393], [0.858, 1.881, 22.397], [9.138, 1.537, 14.655], [2.97, 3.696, 16.031], [1.61, 5.218, 16.944], [6.433, 0.133, 20.584], [3.707, 3.627, 20.386], [1.179, 3.63, 20.581], [4.96, 7.13, 21.971], [5.476, 6.457, 18.094], [7.548, 8.881, 20.877], [2.295, 1.881, 20.869], [7.556, 1.883, 18.766], [6.106, 1.88, 22.398], [8.039, 4.14, 17.613], [10.43, 5.305, 18.585], [10.107, 9.267, 17.992], [4.96, 0.129, 21.97], [10.212, 3.63, 21.975], [4.145, 4.94, 15.014], [5.234, 1.355, 17.053], [1.182, 7.13, 20.583], [6.433, 7.132, 20.586], [6.822, 2.528, 16.908], [4.96, 3.63, 21.97], [6.107, 5.38, 22.398], [3.338, 6.343, 16.351], [6.527, 7.929, 17.374], [4.81, 8.965, 17.82], [7.547, 1.881, 20.876], [3.665, 1.878, 22.34], [3.667, 5.382, 22.341], [0.86, 5.379, 22.396], [10.212, 7.129, 21.975], [0.44, 3.101, 10.272], [9.897, 7.224, 18.286], [3.709, 7.126, 20.385], [3.349, 1.826, 11.541], [1.476, 5.268, 14.619], [8.957, 3.629, 20.393], [7.548, 5.381, 20.878], [6.107, 8.882, 22.397], [3.97, 0.307, 18.138], [8.036, 0.935, 16.442], [9.322, 6.829, 12.052], [6.558, 6.79, 15.37], [7.521, 6.348, 11.564], [0.549, 8.611, 15.638], [7.388, 2.742, 12.406], [6.77, 7.928, 9.283], [6.032, 4.09, 12.617], [9.195, 2.838, 11.192], [2.068, 6.948, 13.947], [1.157, 0.074, 18.246], [0.573, 8.0, 13.863], [5.834, 8.407, 13.393], [0.722, 7.063, 16.848], [5.932, 0.248, 15.008]]}, "run_times": ["melt and quench of 2 cells with the learned potential PET-MAD, 64 runs (158 atoms): 2,094 to 6,253 s each on 4 vCPUs (AMD EPYC, Intel Xeon).", "r²SCAN relaxation, 127 runs (158 atoms): 86 to 1,004 s each on 16 vCPUs (AMD EPYC, Intel Xeon).", "HSE06 single point, 4 runs (158 atoms): 359 to 595 s each on 16 vCPUs (AMD EPYC, Intel Xeon)."]}